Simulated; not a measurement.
{"formula": "AlWO4", "space_group": "C2/m", "property": "self-trapping of a carrier as a small polaron", "of": {"carrier": "hole"}, "method": {"name": "r²SCAN supercell at one k-point, searched from several distortions in PBEsol, with the carrier's self-interaction avoided by taking its energy from an orbital of the distorted, neutral cell and its forces from a run with a twentieth of it, and corrected for the cell's size", "program": "VASP 6.6.1, with our DFT code for the permittivities, and pydefect 0.10.1 for the correction", "known_error": "In 34 cases in oxides and halides, of which only three were free holes, it agreed with measurement on whether a carrier traps itself."}, "notes": ["The supercell has 96 atoms, and its images lie 10.8 Å apart. In that cell, at one mean-value k-point, away from Γ, VASP relaxed five starting distortions with PBEsol, and then with r²SCAN the two lowest that stayed localised. In r²SCAN, at that k-point, the undistorted cell's highest filled orbital is 77% on W and 22% on O, counting only what lies within spheres about the atoms. The hole's level is the energy of the highest filled orbital of the distorted, neutral cell.", "The values leave out spin–orbit coupling.", "The remaining notes are on the crystal's structure and ground state.", "The gap in r²SCAN is typically 20 to 30% too narrow, by our tests."], "caution": "Some of these results are doubtful; see the notes after them.", "structure": {"cell": {"a": 9.112, "b": 5.72, "c": 4.56, "beta": 92.32}, "sites": [["Al", "4i", 0.2395, 0, 0.511], ["W", "4g", 0, 0.2721, 0], ["O", "4i", 0.0978, 0, 0.8001], ["O", "4i", 0.3851, 0, 0.2226], ["O", "8j", 0.1503, 0.2539, 0.3021]], "relaxed_in": "r²SCAN", "starting_structure": "a measured one from the Crystallography Open Database"}, "values": {"trapping_energy_eV": null}, "ground_state": {"method": "r²SCAN", "program": "our DFT code", "energy_above_hull_meV_per_atom": 0, "magnetic_order": "none"}, "notes_on_the_results": {"notes": ["Self-trapping energy: not settled, since from one starting structure its level reached the other band edge, which a semilocal gap puts too near, and the method can't follow it there.", "In the lowest localised structure that was reached in r²SCAN, by a relaxation that didn't finish, the hole gains 0.91 eV over a free one at the valence-band top, and its level lies 1.74 eV above that edge. That energy includes anything that the crystal would gain by the same distortion without the hole. These numbers, and the structure below, are only for information and may be wrong.", "The carrier is shared by two W that were already bonded, and hold 37% of its orbital each. Their bond lengthens from 2.60 to 2.74 Å. The first W's 6 bonds to O, of 1.91 to 2.03 Å, shorten by between 0.00 and 0.07 Å.", "These energies already include pydefect's correction for the cell's small size, mostly for the ions' polarisation beyond it. It lowers the hole's energy by 0.29 eV and deepens its level by 0.58 eV, but those parts depend on the supercell. The correction uses a high-frequency permittivity of 4.1 to 6.7 by axis, and a static permittivity of 9 to 31 by axis."]}, "run_times": {"this_property": ["Our DFT code, r²SCAN single point (12 atoms, 80 k-points): 4 s on 4 vCPUs (AMD EPYC).", "Our DFT code, r²SCAN DFPT Γ-point phonons, permittivity and Born charges with their ground state (12 atoms, 192 k-points, 256-point k-mesh for the field's response in a reduced basis): 5.9 min on 16 vCPUs (AMD EPYC).", "pydefect, finite-size charge corrections, 7 runs: 2 to 3 s each on 4 vCPUs (AMD EPYC), summing to 16 s."]}}